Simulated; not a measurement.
{"formula": "Sc4NiC2Bi", "space_group": "P-6m2", "property": "optical response and colour of a metal", "method": {"name": "r²SCAN", "program": "dft", "known_error": "In our tests on 21 metals, its reflectance near 633 nm missed the measured one by 4 percentage points in the median, but by 19 to 28 in copper, TiN and AuAl₂, and in an earlier test by 38 in VN."}, "notes": ["The spectrum is that of independent particles, without local fields or spin–orbit coupling. The free electrons' damping isn't calculated, but taken as 0.1 eV. The transitions between bands are smeared by 0.1 eV, and their lifetimes, which would smooth peaks and dips, are left out.", "A reflectance is a flat surface's at normal incidence, and the colour is that of its mirror reflection in daylight. They and ε are means over polarisations. The film is free-standing and has that mean ε, and the sunlight is AM1.5G. The sphere is far smaller than the wavelength, and a value for a range is a mean over photon energy. The dip is the lowest clear local minimum from 390 to 750 nm, and its place is only rough.", "The lowest plasmon is taken as the first energy at which ε₁ rises through zero with an ε₂ under 2, or under 5 if that zero is sharp. The strongest peak of energy loss can lie far higher. Over 8 eV ε₁ often grazes zero, so the plasmon can be many eV wide, and another zero could have counted. Its energy hasn't been tested against measurement."], "values": {"unscreened_plasma_energy_of_free_electrons_eV": 3.65, "least_unscreened_plasma_energy_over_polarisations_eV": 0.83, "polarisation_of_plasmon_and_onset": "across c", "lowest_plasmon_eV": 13.21, "interband_onset_eV": null, "reflectance_percent": {"450 nm": 43, "550 nm": 50, "633 nm": 47, "650 nm": 48}, "permittivity_at_633_nm": {"ε1": 7.0, "ε2": 16}, "dip_in_reflectance": {"wavelength_nm": 460, "reflectance_percent": 43}, "interband_ε2": {"0.5 eV": 51, "0.75 eV": 35, "1 eV": 13, "1.25 eV": 8.8, "1.5 eV": 11, "2 eV": 16, "3 eV": 15, "5 eV": 6.6}, "colour_CIELAB": {"L*": 75, "a*": -3, "b*": 3, "C*": 4}, "sunlight_absorbed_by_an_opaque_piece_percent": 47, "daylight_through_a_10_nm_film_percent": 24, "width_of_hyperbolic_range_eV": 0.44, "absorption_of_a_small_sphere_in_water_um2_per_um3": {"400 to 700 nm": 14, "700 to 1350 nm": 6.3}, "mean_interband_ε2_from_800_to_2500_nm": 23}, "structure": {"cell": {"a": 3.405, "c": 13.514}, "sites": [["Sc", "2g", 0, 0, 0.3125], ["Sc", "2h", "1/3", "2/3", 0.1343], ["Ni", "1a", 0, 0, 0], ["C", "2i", "2/3", "1/3", 0.2295], ["Bi", "1d", "1/3", "2/3", 0.5]], "relaxed_in": "r²SCAN", "starting_structure": "a calculated one from the Open Quantum Materials Database"}, "ground_state": {"method": "r²SCAN", "program": "dft", "energy_above_hull_meV_per_atom": 112, "magnetic_order": "none"}, "notes_on_the_results": {"notes": ["The free electrons' plasma energy is 3.65 eV (4.4 across c and 0.8 along c). The plasmon is given for light polarised across c, where the crystal conducts best. That polarisation's ε₁ first rises through zero at 1.39 eV, but with an ε₂ of 10 that is too damped to count as a plasmon. The lowest zero that is sharp, or has little loss, is the plasmon at 13.21 eV.", "Up to 8 eV, the mean ε₂ of the transitions between bands has local peaks of 63 at 0.6 eV and 19 at 2.2 eV. For light polarised across c, the ε₂ of the transitions between bands is already over 1 at 0.3 eV, the lowest energy that is looked at, so no onset is given. A clear window, in which it stays under 1 just above the plasmon, is looked for only where the plasmon lies under 5 eV.", "At 633 nm, depending on the polarisation, it reflects 47% across c and 49% along c, a contrast of 2 points.", "Between 0.5 and 5 eV, a small sphere of it in water absorbs with its most prominent peak at 1.34 eV, where its cross-section for each volume is 10 μm² per μm³ and ε is −2.6 + 9.9i for the polarisation that absorbs most. By 5 eV that cross-section has risen further, to 77. The sphere's plasmon needs ε₁ near −3.5 and a small ε₂.", "From 0.74 eV to 1.18 eV the crystal is hyperbolic: ε₁ is negative for one polarisation and positive for another, and in both larger in size than ε₂. The loss matters least at 0.96 eV, where ε is −30 + 19i across c and 18 + 12i along c. Its lower end is set by the negative ε₁, and just beyond it ε is −58 + 61i across c. Its upper end is set by the negative ε₁, and just beyond it ε is −10 + 11i across c."]}, "run_times": {"this_property": ["r²SCAN single point with independent-particle optics (8 atoms, 676 k-points, 110 bands, k·p interpolation between the k-points): 84 s on 4 vCPUs (AMD EPYC)."]}}